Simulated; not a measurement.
{"formula": "KNbO3", "space_group": "Pm-3m", "property": "relaxed structure and ground state", "method": {"name": "vdW-DF3-opt2", "program": "VASP 6.6.1", "in_general": "The crystal is relaxed with density functional theory in VASP, a plane-wave PAW code, using vdW-DF3-opt2, a nonlocal van der Waals functional, with spin. DFT starts from a learned potential's guess (PET-MAD or PET-OMat) where that lies near the starting structure, and from the starting structure too where the guess goes far. A few collinear magnetic orders are tried wherever a moment survives, and the relaxation keeps the starting symmetry unless such an order lowers it. All this is at 0 K, for perfectly ordered crystals, without zero-point energy, spin–orbit coupling or a Hubbard U. VASP gives the energies, forces and stresses, and our own optimiser moves the atoms and the cell, with the stress corrected for the finite cutoff."}, "structure": {"cell": {"a": 4.001}, "sites": [["K", "1a", 0, 0, 0], ["Nb", "1b", 0.5, 0.5, 0.5], ["O", "3c", 0, 0.5, 0.5]], "relaxed_in": "vdW-DF3-opt2", "starting_structure": "a calculated one from the Materials Project", "before_relaxation": {"space_group": "Pm-3m", "cell": {"a": 4.09}, "sites": [["K", "1a", 0, 0, 0], ["Nb", "1b", 0.5, 0.5, 0.5], ["O", "3c", 0, 0.5, 0.5]]}}, "values": {"volume_Å3_per_atom": 12.81, "density_g_per_cm3": 4.67, "formation_energy_eV_per_atom": -2.746, "band_gap_eV": 1.55, "least_direct_gap_eV": 2.21, "magnetic_order": "none"}, "measured": ["Measured at an unlisted temperature, in space group Amm2: a = 3.971 Å, b = 5.697 Å and c = 5.720 Å (Katz and Megaw, Acta Crystallographica, 1967; COD 2310011). The relaxed volume is 1.0% smaller. The relaxed crystal is more symmetric than the measured one: its cell's shape differs by strains of up to 1.1%, and its atoms are displaced by up to 0.12 Å."], "notes_on_the_results": {"notes": ["Relaxed KNbO₃: space group Pm-3m, 5 atoms in the primitive cell, 12.81 Å³ per atom, 4.67 g/cm³", "Neighbours: K has 12 O at 2.83 Å [KO₁₂ cuboctahedron]. Nb has 6 O at 2.00 Å [NbO₆ octahedron]. O has 2 Nb at 2.00 Å (180° apart) and 4 K at 2.83 Å. The shortest K–Nb distance is 3.46 Å.", "Formation energy: −2.746 eV per atom, from bcc K (space group Im-3m), bcc Nb (space group Im-3m) and O₂ molecules.", "Magnetism: no moments survive from a start with parallel spins.", "Band gap (vdW-DF3-opt2): 1.55 eV, indirect, from R to Γ. The least direct gap is 2.21 eV, at Γ."]}, "run_times": {"this_calculation": ["The learned potential PET-MAD, first guess at the structure, which DFT may not use (5 atoms): 11 s on 4 vCPUs (AMD EPYC).", "VASP, vdW-DF3-opt2 single point, 2 runs (5 atoms): 21 s (5×5×5 k-mesh, spin-polarised, light settings) and 28 s (500 k-points) on 16 vCPUs (Intel Xeon).", "The learned potential PET-OMat, finite-difference Hessian to precondition DFT's relaxation (5 atoms): 10 s on 4 vCPUs (AMD EPYC).", "VASP, vdW-DF3-opt2 relaxation (5 atoms, 5×5×5 k-mesh, 3 steps): 39 s on 16 vCPUs (AMD EPYC).", "VASP, vdW-DF3-opt2 single point with band energies (5 atoms, 128 k-points, bands at 49 k-points): 26 s on 16 vCPUs (Intel Xeon).", "Together these used 32 vCPU-minutes."]}}